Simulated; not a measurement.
{"formula": "TbCuB5O10", "space_group": "Ibam", "property": "lattice thermal conductivity", "of": {"temperature_K": 600}, "method": {"name": "the phonons' Boltzmann equation with three-phonon, four-phonon and isotope scattering but none by spins, and wave-like tunnelling between branches, on forces from r²SCAN", "program": "Our DFT code, phono3py 4.13 and FourPhonon 1.3, with our own scripts for the force constants", "known_error": "In our test of r²SCAN near 300 K on 44 crystals that are bonded in three dimensions, it lay typically 13% above single crystals' measured values and 50% above polycrystals', and one in ten was off by a factor of 2. None of those was a metal or a magnet, or held hydrogen."}, "notes": ["The conductivity is a mean over directions, for the perfect lattice as it is at 0 K, whether or not that survives to this temperature.", "The force constants were fitted to the forces in 44 randomly displaced supercells, with Born charges found by perturbation theory in our DFT code with PBEsol+U, on the crystal as relaxed in that, with a U of 7 eV on Cu.", "The forces are those of the ferromagnetic state that was calculated, at 0 K. Heat that the spins carry is left out, and so is their scattering of phonons. That scattering would lower the lattice's part, above all where the spins are disordered. In our test at 300 K, MnF₂, MnO and MnTe, and NiO and Fe₂O₃ with a U, came out at 0.7 to 1.4 times their measured conductivities, but Cr₂O₃ at 3.4 times.", "The strongest bonds set the cubic forces' share, which says little of a loosely held atom.", "The carriers' medians are weighted by the heat that each mode carries, and that of the free path needn't be the product of the other two. These medians follow whichever modes still carry the heat, so more scattering can raise them.", "The carriers' speed along a direction is only its part that way, and the figures that name no direction are of the mean.", "Branches are counted from the lowest at each wavevector.", "The phonons' mesh has 150 wavevectors, and a listed mode's share of the heat is that of all its equivalent wavevectors together. The modes nearest Γ also stand for the longer waves that the mesh misses, so their shares, and those of the lowest frequencies, depend on the mesh. The four-phonon rates are sampled at random, so the lifetime and share of a mode that is scattered mostly that way can be far off.", "Tunnelling between branches is in the conductivity, and is left out of the shares of the heat and of the medians.", "The 4f levels of Tb, which scatter phonons and hold heat in a real crystal, are left out.", "An element's sites are numbered in the order in which the structure lists them.", "The heat capacity and the diffusivity too are the vibrations' alone.", "Wavevectors q are in the reciprocal axes of the conventional cell.", "Our tests of these vibrations against measurement had no crystal with a partly filled 4f shell in the core.", "The remaining notes are on the crystal's structure and ground state.", "A measured crystal that otherwise matches it is reported with a distortion to a lower symmetry, which the calculated one lacks.", "Tb is calculated as trivalent, with its 4f electrons held in the core, so their moment and levels are left out. Its PAW file is pslibrary's, regenerated with an added f projector that was set by agreement with VASP.", "Tb's filled 4f level can really lie above the anions' bands, and narrow the gap greatly.", "r²SCAN can choose the wrong magnetic order, or give one to a crystal that really has none."], "caution": "The crystal's structure or ground state is in some doubt; see the notes after the results.", "structure": {"cell": {"a": 6.261, "b": 8.465, "c": 12.713}, "sites": [["Tb", "4a", 0, 0, 0.25], ["Cu", "4c", 0, 0, 0], ["B", "4b", 0.5, 0, 0.25], ["B", "16k", 0.1158, 0.3105, 0.0979], ["O", "8j", 0.1497, 0.3787, 0], ["O", "16k", 0.0606, 0.1582, 0.1093], ["O", "16k", 0.1483, 0.4057, 0.1856]], "relaxed_in": "r²SCAN", "starting_structure": "a measured one from the Crystallography Open Database"}, "values": {"conductivity_W_per_m_K": 3.2, "conductivity_by_axis_W_per_m_K": {"a": 1.4, "b": 2.9, "c": 5.2}, "isotopically_pure_conductivity_W_per_m_K": 3.2, "conductivity_in_100_nm_grains_W_per_m_K": 3.0, "conductivity_by_axis_within_one_100_nm_grain_W_per_m_K": {"a": 1.3, "b": 2.6, "c": 4.9}, "frequency_below_which_heat_is_carried_in_100_nm_grains_cm-1": {"50%": 126, "90%": 734}, "percent_of_heat_by_the_lowest_three_branches_in_100_nm_grains": 38, "lattice_thermal_diffusivity_mm2_per_s": 0.94, "isochoric_heat_capacity_MJ_per_m3_K": 3.39, "heat_carriers": {"median_free_path_nm": 3.4, "median_speed_km_per_s": 3.0, "median_lifetime_ps": 1.7, "percent_of_heat_capacity_that_carries_half_the_heat": 2.1}, "heat_carriers_along_the_best_direction": {"median_speed_km_per_s": 2.9, "median_lifetime_ps": 0.71, "percent_of_heat_capacity_that_carries_half_the_heat": 2.7}, "heat_carriers_along_the_worst_direction": {"median_speed_km_per_s": 2.3, "median_lifetime_ps": 2.6, "percent_of_heat_capacity_that_carries_half_the_heat": 0.32}, "frequency_below_which_heat_is_carried_cm-1": {"50%": 99, "90%": 715}, "percent_of_heat_by_frequency_cm-1": {"0 to 200": 63, "200 to 400": 16, "400 to 600": 6, "600 to 800": 8, "800 to 1000": 2, "1000 to 1200": 2, "over 1200": 3}, "percent_of_heat_by_branch": {"1": 14, "2": 17, "3": 11, "4": 8, "5": 2, "6": 1, "7 to 102": 47}, "modes_that_carry_the_most_heat": [{"branch": 4, "at": "q = (0, 0, 1/3)", "equivalent_wavevectors": 2, "frequency_cm-1": 87, "speed_km_per_s": 8.7, "lifetime_ps": 4.3, "percent_of_heat": 4.3}, {"branch": 4, "at": "q = (1/5, 0, 1/3)", "equivalent_wavevectors": 4, "frequency_cm-1": 92, "speed_km_per_s": 7.0, "lifetime_ps": 2.4, "percent_of_heat": 3.1}, {"branch": 2, "at": "q = (1/5, 1/5, 0)", "equivalent_wavevectors": 4, "frequency_cm-1": 54, "speed_km_per_s": 4.6, "lifetime_ps": 5.4, "percent_of_heat": 3.0}, {"branch": 2, "at": "q = (0, 1/5, 0)", "equivalent_wavevectors": 2, "frequency_cm-1": 45, "speed_km_per_s": 5.5, "lifetime_ps": 7.8, "percent_of_heat": 2.7}, {"branch": 3, "at": "q = (0, 1/5, 0)", "equivalent_wavevectors": 2, "frequency_cm-1": 62, "speed_km_per_s": 6.9, "lifetime_ps": 4.5, "percent_of_heat": 2.4}, {"branch": 2, "at": "q = (1/5, 1/5, 1/3)", "equivalent_wavevectors": 8, "frequency_cm-1": 62, "speed_km_per_s": 3.5, "lifetime_ps": 4.3, "percent_of_heat": 2.4}, {"branch": 3, "at": "q = (1/5, 1/5, 0)", "equivalent_wavevectors": 4, "frequency_cm-1": 74, "speed_km_per_s": 5.2, "lifetime_ps": 3.2, "percent_of_heat": 2.3}, {"branch": 1, "at": "q = (0, 0, 1/3)", "equivalent_wavevectors": 2, "frequency_cm-1": 24, "speed_km_per_s": 2.9, "lifetime_ps": 19, "percent_of_heat": 2.0}], "heat_capacity_weighted_anharmonic_linewidth_percent_of_frequency": 3.8, "cubic_forces_at_classical_thermal_displacements_percent_of_harmonic": 18, "four_phonon_percent_of_heat_carrying_phonons_scattering": 22, "tunnelling_percent_of_conductivity": 33}, "ground_state": {"method": "r²SCAN", "program": "our DFT code", "energy_above_hull_meV_per_atom": 29, "magnetic_order_without_4f_moments": "ferromagnetic", "kind_of_order_is_decided_in_this_method": false}, "notes_on_the_results": {"notes": ["The conductivity would be 23% higher without four-phonon scattering, and unchanged in the relaxation-time approximation.", "Our own correction for the longest sound waves, which phono3py's mesh samples poorly, gives 9% of the conductivity.", "The grains' walls are taken to scatter every phonon. The conductivity in grains includes 1.0 W/(m K) of tunnelling, which was calculated again with the walls' scattering added to the modes' widths. The values by axis within one grain include tunnelling.", "Tunnelling isn't calculated again for the mean values without four-phonon scattering and with one isotope of each element, but is held at 1.0 W/(m K).", "By the fitted force constants, the lowest optical mode at Γ is 77 cm⁻¹, moving the atoms mostly along a, with 79% of its kinetic energy on Tb and 18% on O (11% on O3); and the lowest mode of the waves that double the cell, at the zone-boundary point q = (0, 0, 1), is 53 cm⁻¹, moving the atoms mostly along a, with 44% of its kinetic energy on O (18% on O2 and 14% on O1), 41% on Tb and 12% on Cu. A mode can be low because its atoms are heavy, so these shares needn't show which atom is held most loosely.", "A separate calculation of its harmonic spectrum, by frozen waves, found no imaginary mode at its own wavevectors.", "The remaining notes are on the crystal's structure and ground state.", "The crystal's relaxation began in space group Iba2 with 34 atoms in the primitive cell, and ended within 0.03 Å of the higher symmetry of space group Ibam.", "The magnetic order is undecided, since the lowest states are too close to rank with confidence.", "Without a U, the gap in r²SCAN of a compound with moments on an open d shell can be several times too narrow."]}, "run_times": {"this_property": ["Drawing of randomly displaced supercells: 3 s on 4 vCPUs (AMD EPYC).", "Our DFT code, r²SCAN single point, 48 runs (spin-polarised): from 19 s (102 atoms, 4 k-points) to 2.1 min (170 atoms, 12 k-points) on 16 vCPUs, summing to 36 min.", "Our DFT code, PBEsol+U single point, 2 runs (34 atoms, 32 k-points, spin-polarised): 56 to 64 s each on 4 vCPUs (AMD EPYC).", "Our DFT code, PBEsol+U single point (34 atoms, 135 k-points, spin-polarised): 27 s on 16 vCPUs (AMD EPYC).", "Our DFT code, PBEsol+U search for the lowest filling of the orbitals (34 atoms, 16 k-points, spin-polarised, light settings): 64 s on 4 vCPUs (AMD EPYC).", "Our DFT code, PBEsol+U relaxation (34 atoms, 32 k-points, spin-polarised, 10 steps): 2.2 min on 16 vCPUs (AMD EPYC).", "Our DFT code, PBEsol+U single point with band energies, 2 runs (34 atoms, 135 k-points, spin-polarised): 30 s (bands at 18 k-points) and 41 s (bands at 48 k-points) on 16 vCPUs (AMD EPYC).", "Our DFT code, PBEsol+U DFPT permittivity and Born charges with their ground state (34 atoms, 72 k-points, 192-point k-mesh for the field's response in a reduced basis, spin-polarised): 10 min on 16 vCPUs (AMD EPYC).", "phono3py and FourPhonon, phonon Boltzmann transport with three-phonon scattering and randomly sampled four-phonon processes, after a fit of force constants to given forces (34 atoms, 150 three-phonon q-points): 6.0 min on 16 vCPUs (AMD EPYC).", "Together these used 15 vCPU-hours."]}}